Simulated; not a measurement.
{"formula": "NbAs", "space_group": "P-6m2", "property": "optical response and colour of a metal", "method": {"name": "r²SCAN", "program": "dft", "known_error": "In our tests on 21 metals, its reflectance near 633 nm missed the measured one by 4 percentage points in the median, but by 19 to 28 in copper, TiN and AuAl₂, and in an earlier test by 38 in VN."}, "notes": ["The spectrum is that of independent particles, without local fields or spin–orbit coupling. The free electrons' damping isn't calculated, but taken as 0.1 eV. The transitions between bands are smeared by 0.1 eV, and their lifetimes, which would smooth peaks and dips, are left out.", "A reflectance is a flat surface's at normal incidence, and the colour is that of its mirror reflection in daylight. They and ε are means over polarisations. The film is free-standing and has that mean ε, and the sunlight is AM1.5G. The sphere is far smaller than the wavelength, and a value for a range is a mean over photon energy. The dip is the lowest clear local minimum from 390 to 750 nm, and its place is only rough.", "The lowest plasmon is taken as the first energy at which ε₁ rises through zero with an ε₂ under 2, or under 5 if that zero is sharp. The strongest peak of energy loss can lie far higher. Over 8 eV ε₁ often grazes zero, so the plasmon can be many eV wide, and another zero could have counted. Its energy hasn't been tested against measurement."], "structure": {"cell": {"a": 3.427, "c": 3.461}, "sites": [["Nb", "1a", 0, 0, 0], ["As", "1d", "1/3", "2/3", 0.5]], "relaxed_in": "r²SCAN", "starting_structure": "a calculated one from the Alexandria database"}, "values": {"unscreened_plasma_energy_of_free_electrons_eV": 1.97, "least_unscreened_plasma_energy_over_polarisations_eV": 1.7, "polarisation_of_plasmon_and_onset": "along c", "lowest_plasmon_eV": 20.51, "interband_onset_eV": null, "reflectance_percent": {"450 nm": 44, "550 nm": 49, "633 nm": 52, "650 nm": 52}, "permittivity_at_633_nm": {"ε1": 8.7, "ε2": 23}, "dip_in_reflectance": {"wavelength_nm": 460, "reflectance_percent": 44}, "interband_ε2": {"0.5 eV": 18, "0.75 eV": 21, "1 eV": 21, "1.25 eV": 22, "1.5 eV": 28, "2 eV": 23, "3 eV": 20, "5 eV": 13}, "colour_CIELAB": {"L*": 76, "a*": 1, "b*": 5, "C*": 5}, "sunlight_absorbed_by_an_opaque_piece_percent": 49, "daylight_through_a_10_nm_film_percent": 22, "width_of_hyperbolic_range_eV": 0.0, "absorption_of_a_small_sphere_in_water_um2_per_um3": {"400 to 700 nm": 10, "700 to 1350 nm": 3.1}, "mean_interband_ε2_from_800_to_2500_nm": 22}, "ground_state": {"method": "r²SCAN", "program": "dft", "energy_above_hull_meV_per_atom": 6, "magnetic_order": "none"}, "notes_on_the_results": {"notes": ["The free electrons' plasma energy is 1.97 eV (1.7 across c and 2.4 along c). The plasmon is given for light polarised along c, where the crystal conducts best. That polarisation's ε₁ first rises through zero at 0.33 eV, but with an ε₂ of 22 that is too damped to count as a plasmon. The lowest zero that is sharp, or has little loss, is the plasmon at 20.51 eV.", "Up to 8 eV, the mean ε₂ of the transitions between bands has local peaks of 29 at 1.6 eV, 20 at 3.1 eV, 18 at 4.6 eV and 17 at 5.6 eV. For light polarised along c, the ε₂ of the transitions between bands is already over 1 at 0.3 eV, the lowest energy that is looked at, so no onset is given. A clear window, in which it stays under 1 just above the plasmon, is looked for only where the plasmon lies under 5 eV.", "At 633 nm, depending on the polarisation, it reflects 49% across c and 57% along c, a contrast of 7 points by the unrounded values.", "Between 0.5 and 5 eV, a small sphere of it in water absorbs with its most prominent peak at 3.84 eV, where its cross-section for each volume is 32 μm² per μm³ and ε is 1.9 + 9.3i for the polarisation that absorbs most. The sphere's plasmon needs ε₁ near −3.5 and a small ε₂.", "From 4.77 eV to 5.29 eV, ε₁ is negative for one polarisation and positive for another, and that is the widest of several such stretches. But to count as hyperbolic it has to be larger in size than ε₂ in both, and no such range is 0.05 eV wide. Within that stretch it comes nearest at 5.08 eV, where ε is 4.8 + 11i across c and −3.1 + 15i along c.", "The remaining notes are on the crystal's structure and ground state.", "The crystal lies 6 meV per atom above another structure of this formula, a measured one (COD 1537320) in space group I4_1md."]}, "run_times": {"this_property": ["r²SCAN single point with independent-particle optics (2 atoms, 13×13×13 k-mesh, 17 empty bands): 2.4 min on 4 vCPUs (AMD EPYC)."]}}